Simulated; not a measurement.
{"material": "amorphous SiO₂/largely crystalline HfO₂ with an oxide layer of 50% Eu and 50% Rb", "family": "dipole layers between amorphous silica and largely crystalline hafnia", "design": {"dopant": "Eu", "codopant": "Rb", "share": 50}, "added_cations_1e14_per_cm2": {"Eu": 3.63, "Rb": 3.63}, "method": "Learned potentials made this structure. NEP89 quenched the two films, and PET-MAD relaxed them, and then, with every mass set to 25 u, melted the middle of the stack at 5000 K, held it at 3200 K for 4.5 ps, cooled it to 1400 K in 9 ps and then to 100 K, and relaxed it. r²SCAN in VASP at 420 eV (PAW, Γ point, dipole correction) then relaxed it for up to 12 steps, towards 0.12 eV/Å. Atoms tagged 0 stayed where the potentials put them, and those tagged 2 moved as one body. A threshold shift is the vacuum step of a blank, which is the same stack with a layer of HfO₂, less this stack's. The learned potential is poor for open 4f shells, so it melted Y in place of Eu, and only the DFT relaxation tells the two apart. There Eu is trivalent, with its 4f electrons held in the core, so their levels are left out of the gap. Our DFT code has no PAW file of Eu, Gd or Yb with 4f in the core, so VASP calculated these cells. The undoped ones are our DFT code's.", "check_against_measurements": "This method missed its check: for six elements, differences between mean shifts were 0.32 V off, where 0.25 was allowed and predicting no change gives 0.44. That supports a large change's direction, and not its size. The other quantities are unchecked. No measured shift was compared for Eu. No measured shift was compared for Rb.", "limits": "There is no silicon channel, gate metal or fixed charge, and the layer was put at the interface by hand. The potentials have no explicit long-range electrostatics. PET-MAD's energies favour large dipoles more than r²SCAN's do, so it probably exaggerates differences between layers. The slab's free faces can set its gap. The melt's height is fixed by an assumed volume for each oxide, which the added thickness mostly repeats.", "note": "This is one small glass. Its step scatters from glass to glass by 0.6 to 1.2 V, depending on the layer, so only the mean of many is a prediction. A state's shares are of its weight inside VASP's PAW spheres, and another division would give other shares.", "zero_of_the_shifts": "The blank only adds HfO₂ to HfO₂, which should shift nothing, yet its vacuum step lies 0.26 ± 0.05 V from that of the stack with no layer, for an unknown cause. So the zero of these shifts is unsure by about that much, and those from the blank were mostly more negative than the measured ones.", "threshold_shift_of_all_cells_V": {"mean": -1.35, "standard_error": 0.097, "cells": 124, "mean_from_the_stack_with_no_layer": -1.085}, "r2SCAN": {"vacuum_step_hafnia_less_silica_eV": -0.821, "slab_gap_eV": 3.514, "highest_filled_state_shares": {"Si": 0.01, "O": 0.98, "Hf": 0.0, "Eu": 0.01, "Rb": 0.0}, "lowest_empty_state_shares": {"Si": 0.0, "O": 0.13, "Hf": 0.87, "Eu": 0.0, "Rb": 0.0}, "threshold_shift_V": -0.551, "largest_force_left_eV_per_angstrom": 0.211, "dopants": {"Eu": {"effective_coordination_number": 5.3, "oxygen_bond_angstrom": 2.293, "share_of_its_oxygens_on_Si": 0.65, "share_of_its_oxygens_on_Hf": 0.5}, "Rb": {"effective_coordination_number": 7.27, "oxygen_bond_angstrom": 2.999, "share_of_its_oxygens_on_Si": 0.61, "share_of_its_oxygens_on_Hf": 0.48}}, "Si_O_Si_bridges": 41, "oxygens_on_one_Si": 14, "O_O_bonds": 0}, "structure_from_the_learned_potentials": {"cell_angstrom": [10.5, 10.5, 29.0], "elements": "Si Si Si O Si O Si O O O O Si Si Si Si O O Si O Si Si O O Si O Si O O Si O O Si O Si O Si Si O Si Si Si O O O O O O O O Si O O O O Si O O O O O O O O O O O O O O O O O O Hf Hf O O O O O O O O O Hf O O O O O O O O Hf O O O Hf O Hf O O Hf O Hf Hf Hf O O O Hf O O Hf Hf O O Hf O O Hf Hf O O O Hf Hf O O Hf Hf O Hf O O O O Hf Hf O O Hf O O O O O Eu O Rb Eu Rb Eu Eu O O O Rb O Rb", "tags": "1011110001110111010111011010011010000100011100000101010010010000010101112111121121112221222121112212112211222222221122221121211112112121121212211111111111111111", "positions_angstrom": [[2.046, 1.21, 13.203], [4.583, 10.281, 6.025], [4.237, 7.171, 10.432], [9.294, 9.897, 12.203], [8.893, 1.187, 16.357], [8.211, 3.922, 10.028], [7.96, 3.932, 8.411], [3.571, 0.845, 5.267], [2.392, 4.998, 7.529], [3.91, 10.125, 18.204], [5.645, 6.859, 9.598], [8.988, 4.968, 11.068], [2.43, 1.911, 5.784], [3.501, 10.305, 10.93], [0.944, 3.965, 12.548], [2.361, 10.448, 12.117], [4.439, 0.126, 7.628], [2.801, 6.44, 12.926], [9.932, 1.533, 7.284], [8.829, 4.338, 13.984], [8.846, 9.969, 10.676], [4.196, 6.615, 11.984], [4.771, 2.489, 8.806], [7.878, 1.508, 13.624], [1.762, 7.558, 12.502], [3.667, 1.329, 8.43], [3.125, 6.358, 9.607], [2.744, 3.464, 5.356], [8.448, 7.494, 6.582], [2.214, 4.926, 12.661], [8.106, 1.852, 12.075], [3.612, 7.319, 6.312], [4.802, 0.57, 11.415], [7.721, 10.218, 5.844], [0.664, 5.128, 5.664], [2.115, 6.365, 8.361], [6.062, 6.389, 8.051], [7.865, 3.057, 14.325], [2.249, 4.91, 5.904], [8.604, 1.15, 8.137], [9.87, 1.815, 5.68], [0.013, 4.447, 11.27], [9.884, 8.828, 10.044], [8.93, 6.393, 10.279], [9.361, 3.34, 5.342], [0.924, 1.578, 5.215], [7.606, 2.42, 7.952], [9.434, 7.773, 7.86], [8.337, 8.736, 5.542], [9.864, 7.381, 9.356], [4.711, 6.505, 7.191], [2.85, 0.579, 9.638], [7.852, 10.403, 7.456], [0.95, 0.54, 14.129], [9.651, 4.77, 6.086], [9.295, 4.494, 7.659], [0.694, 6.504, 9.098], [6.132, 10.405, 5.498], [3.072, 6.178, 5.256], [8.339, 5.044, 12.564], [4.128, 8.732, 5.726], [7.008, 7.414, 7.276], [8.808, 6.131, 5.752], [6.715, 4.896, 8.04], [2.352, 7.602, 7.322], [1.464, 2.457, 12.269], [8.712, 0.802, 5.1], [3.268, 1.712, 14.092], [2.51, 1.845, 7.411], [9.099, 0.856, 9.647], [6.396, 0.924, 13.751], [10.41, 3.964, 13.801], [8.574, 1.707, 23.826], [3.516, 6.882, 19.709], [8.998, 10.426, 19.502], [3.115, 6.484, 14.55], [4.786, 1.603, 19.977], [8.543, 3.458, 21.872], [5.405, 7.34, 15.834], [0.292, 3.55, 18.656], [0.889, 8.693, 23.9], [4.416, 8.631, 20.287], [8.632, 4.758, 17.966], [1.881, 5.66, 19.93], [4.698, 5.195, 22.356], [8.577, 8.699, 23.836], [8.541, 10.446, 21.88], [0.043, 7.71, 14.915], [5.818, 3.449, 22.06], [3.328, 1.7, 23.838], [8.546, 6.957, 21.87], [5.526, 5.062, 17.705], [0.573, 6.952, 22.07], [4.43, 5.646, 16.1], [7.037, 3.062, 19.14], [9.762, 5.325, 20.319], [3.329, 8.69, 23.826], [7.287, 6.948, 23.452], [3.134, 3.618, 18.593], [9.954, 5.203, 22.357], [5.107, 2.466, 17.33], [5.357, 4.182, 15.189], [7.282, 3.453, 23.452], [3.294, 6.929, 21.878], [0.334, 6.948, 19.62], [2.9, 10.146, 19.901], [9.954, 8.698, 22.369], [3.288, 10.452, 21.881], [3.289, 3.44, 21.872], [3.327, 5.186, 23.832], [9.954, 1.701, 22.364], [0.887, 1.701, 23.894], [0.884, 5.201, 23.89], [7.285, 10.45, 23.46], [4.209, 8.794, 16.607], [8.772, 5.127, 15.395], [0.566, 3.451, 22.074], [2.038, 10.447, 23.47], [6.138, 8.696, 23.884], [0.567, 10.448, 22.086], [8.869, 3.617, 19.663], [5.055, 3.615, 19.148], [6.133, 5.2, 23.881], [9.509, 0.16, 17.492], [8.574, 5.207, 23.823], [10.317, 4.461, 16.858], [5.714, 0.76, 18.184], [3.433, 7.035, 17.619], [9.554, 1.734, 20.205], [2.037, 6.943, 23.463], [1.47, 7.117, 16.015], [1.902, 8.376, 19.668], [4.697, 1.7, 22.362], [9.803, 8.697, 20.131], [6.135, 1.706, 23.885], [1.859, 1.348, 19.824], [5.36, 10.384, 16.265], [4.705, 8.694, 22.359], [1.832, 3.36, 19.906], [5.813, 10.45, 22.075], [9.742, 2.59, 16.377], [2.038, 3.447, 23.461], [5.819, 6.945, 22.061], [4.679, 5.292, 20.262], [2.469, 8.918, 15.827], [8.786, 0.684, 14.785], [7.379, 1.559, 16.83], [7.092, 3.817, 16.7], [7.16, 10.186, 19.048], [0.94, 2.693, 9.453], [0.491, 9.116, 13.296], [1.786, 1.25, 16.688], [5.077, 1.867, 15.091], [6.472, 1.473, 10.596], [3.892, 8.761, 10.533], [7.253, 9.916, 10.488], [1.593, 5.074, 16.19], [6.281, 8.738, 12.886], [0.192, 6.754, 17.661], [8.198, 7.834, 16.528]]}, "structure_after_r2SCAN": {"cell_angstrom": [10.5, 10.5, 29.0], "elements": "Si Si Si O Si O Si O O O O Si Si Si Si O O Si O Si Si O O Si O Si O O Si O O Si O Si O Si Si O Si Si Si O O O O O O O O Si O O O O Si O O O O O O O O O O O O O O O O O O Hf Hf O O O O O O O O O Hf O O O O O O O O Hf O O O Hf O Hf O O Hf O Hf Hf Hf O O O Hf O O Hf Hf O O Hf O O Hf Hf O O O Hf Hf O O Hf Hf O Hf O O O O Hf Hf O O Hf O O O O O Eu O Rb Eu Rb Eu Eu O O O Rb O Rb", "tags": "1011110001110111010111011010011010000100011100000101010010010000010101112111121121112221222121112212112211222222221122221121211112112121121212211111111111111111", "positions_angstrom": [[2.059, 1.428, 13.044], [4.583, 10.281, 6.025], [4.228, 7.2, 10.392], [9.267, 9.995, 12.224], [8.786, 1.526, 16.268], [8.188, 3.966, 10.017], [7.96, 3.932, 8.411], [3.571, 0.845, 5.267], [2.392, 4.998, 7.529], [3.718, 10.542, 17.898], [5.645, 6.888, 9.588], [8.965, 5.058, 10.98], [2.43, 1.911, 5.784], [3.454, 10.311, 10.883], [0.919, 4.109, 12.423], [2.323, 10.569, 12.067], [4.439, 0.126, 7.628], [2.755, 6.581, 12.829], [9.932, 1.533, 7.284], [8.817, 4.532, 13.856], [8.884, 10.034, 10.676], [4.19, 6.697, 11.959], [4.771, 2.489, 8.806], [8.065, 1.739, 13.443], [1.729, 7.689, 12.365], [3.667, 1.329, 8.43], [3.142, 6.329, 9.593], [2.744, 3.464, 5.356], [8.448, 7.494, 6.582], [2.186, 5.062, 12.604], [8.51, 2.111, 11.972], [3.612, 7.319, 6.312], [4.772, 0.504, 11.404], [7.721, 10.218, 5.844], [0.664, 5.128, 5.664], [2.115, 6.365, 8.361], [6.062, 6.389, 8.051], [7.813, 3.27, 14.183], [2.249, 4.91, 5.904], [8.604, 1.15, 8.137], [9.87, 1.815, 5.68], [0.011, 4.607, 11.149], [9.901, 8.866, 10.069], [8.868, 6.458, 10.178], [9.361, 3.34, 5.342], [0.924, 1.578, 5.215], [7.606, 2.42, 7.952], [9.434, 7.773, 7.86], [8.337, 8.736, 5.542], [9.877, 7.435, 9.35], [4.711, 6.505, 7.191], [2.805, 0.596, 9.607], [7.852, 10.403, 7.456], [0.969, 0.893, 14.056], [9.651, 4.77, 6.086], [9.295, 4.494, 7.659], [0.706, 6.55, 9.11], [6.132, 10.405, 5.498], [3.072, 6.178, 5.256], [8.318, 5.228, 12.457], [4.128, 8.732, 5.726], [7.008, 7.414, 7.276], [8.808, 6.131, 5.752], [6.715, 4.896, 8.04], [2.352, 7.602, 7.322], [1.473, 2.629, 12.073], [8.712, 0.802, 5.1], [3.352, 1.988, 13.798], [2.51, 1.845, 7.411], [9.161, 0.86, 9.621], [6.536, 1.223, 13.261], [10.379, 4.089, 13.675], [8.35, 2.159, 23.566], [3.343, 7.316, 19.465], [8.763, 10.842, 19.36], [3.044, 6.676, 14.451], [4.61, 2.016, 19.704], [8.32, 3.91, 21.611], [5.349, 7.8, 15.621], [0.127, 3.981, 18.52], [0.665, 9.145, 23.639], [4.22, 9.078, 20.03], [8.477, 5.246, 17.813], [1.725, 6.104, 19.71], [4.474, 5.648, 22.096], [8.353, 9.152, 23.575], [8.317, 10.899, 21.619], [-0.045, 7.892, 14.873], [5.594, 3.901, 21.799], [3.104, 2.152, 23.578], [8.322, 7.41, 21.61], [5.414, 5.453, 17.506], [0.35, 7.404, 21.81], [4.462, 6.064, 15.866], [6.889, 3.466, 18.892], [9.585, 5.781, 20.092], [3.105, 9.143, 23.566], [7.064, 7.401, 23.192], [2.977, 4.028, 18.38], [9.73, 5.656, 22.097], [4.973, 2.868, 17.075], [5.382, 4.642, 14.925], [7.058, 3.905, 23.192], [3.07, 7.381, 21.618], [0.175, 7.384, 19.442], [2.733, 10.578, 19.622], [9.73, 9.151, 22.109], [3.064, 10.904, 21.621], [3.065, 3.892, 21.612], [3.103, 5.639, 23.572], [9.73, 2.153, 22.104], [0.663, 2.154, 23.634], [0.66, 5.654, 23.63], [7.061, 10.903, 23.2], [4.062, 9.211, 16.32], [8.728, 5.412, 15.203], [0.342, 3.903, 21.813], [1.814, 10.899, 23.209], [5.914, 9.149, 23.623], [0.343, 10.901, 21.826], [8.698, 4.059, 19.462], [4.894, 4.023, 18.9], [5.909, 5.652, 23.621], [9.383, 0.517, 17.404], [8.35, 5.66, 23.562], [10.168, 4.894, 16.75], [5.537, 1.146, 17.912], [3.306, 7.456, 17.361], [9.348, 2.165, 19.988], [1.813, 7.395, 23.202], [1.44, 7.355, 15.913], [1.734, 8.814, 19.391], [4.473, 2.153, 22.102], [9.615, 9.124, 19.913], [5.911, 2.158, 23.625], [1.718, 1.789, 19.599], [5.232, 10.779, 15.971], [4.481, 9.147, 22.099], [1.692, 3.792, 19.717], [5.589, 10.902, 21.815], [9.523, 2.986, 16.326], [1.814, 3.899, 23.2], [5.596, 7.398, 21.801], [4.483, 5.719, 20.006], [2.394, 9.162, 15.397], [8.783, 0.943, 14.719], [7.222, 1.834, 16.625], [7.036, 4.152, 16.518], [6.949, 10.585, 18.828], [0.9, 2.736, 9.384], [0.558, 9.327, 13.322], [1.811, 1.987, 16.456], [5.205, 2.249, 14.736], [6.484, 1.558, 10.755], [3.807, 8.774, 10.441], [7.285, 10.006, 10.496], [1.441, 5.344, 16.033], [6.316, 8.835, 12.852], [0.092, 7.05, 17.504], [8.126, 8.195, 16.432]]}, "run_times": ["melt and quench of 2 cells with the learned potential PET-MAD, 64 runs (160 atoms): 1,997 to 6,272 s each on 4 vCPUs (AMD EPYC, Intel Xeon).", "r²SCAN relaxation in VASP, 124 runs (160 atoms): 859 to 5,820 s each on 16 vCPUs (AMD EPYC, Intel Xeon).", "HSE06 single point in VASP, 4 runs (160 atoms): 1,174 to 1,704 s each on 16 vCPUs (AMD EPYC).", "r²SCAN relaxation in VASP, with no result as it passed its time limit: 24,004 s on 16 vCPUs (AMD EPYC)."]}